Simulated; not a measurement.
{"formula": "Mg2(BO3)F", "space_group": "Pnma", "property": "point defect", "of": {"defect": "Cl on O's site", "site": ["O", "4c", 0.0285, 0.25, 0.8571]}, "method": {"name": "r²SCAN supercell at one k-point, searched from several starting structures in PBEsol, corrected for its size, and set against HSE06's band edges", "program": "VASP 6.6.1, with our DFT code for the band edges and the permittivity, and pydefect 0.10.1 for the correction"}, "notes": ["Charges from +1 to −1 were calculated, in a supercell of 112 atoms whose images lie 11.2 Å apart. There, at one mean-value k-point, away from Γ, VASP relaxed twelve defect structures with PBEsol, and then, with r²SCAN, the best at each charge that the defect held. A relaxation stops, often at its first step in the second functional, once it is predicted to gain under 4 meV more in the first or 8 meV in the second, and that gain is counted. One that runs out of steps may have up to 50 meV left. The size correction (after Kumagai and Oba) uses a static permittivity of 5.9 to 9.1 by axis. Of three sites it is on the one that is lowest at a charge of +1, by 0.25 and 0.42 eV in PBEsol. Its other charges were started only there, and on another site its levels may differ.", "The remaining notes are on the crystal's structure and ground state.", "The gap in r²SCAN is typically 20 to 30% too narrow, by our tests."], "caution": "Some of these results are doubtful; see the notes after them.", "structure": {"cell": {"a": 9.328, "b": 3.091, "c": 9.41}, "sites": [["Mg", "4c", 0.1017, 0.25, 0.1813], ["Mg", "4c", 0.1345, 0.25, 0.57], ["B", "4c", 0.173, 0.25, 0.87], ["O", "4c", 0.0285, 0.25, 0.8571], ["O", "4c", 0.2387, 0.25, 0.0025], ["O", "4c", 0.2569, 0.25, 0.7483], ["F", "4c", 0.0081, 0.25, 0.39]], "relaxed_in": "r²SCAN", "starting_structure": "a measured one from the Crystallography Open Database"}, "values": {"host_band_gap_eV": 6.54, "stable_charges": [1, -1], "transition_levels": [{"charges": "+1/-1", "above_valence_band_eV": 4.78, "below_conduction_band_eV": 1.76}], "formation_energy_with_fermi_level_at_valence_band_top_eV": {"+1": -1.14, "0": 3.89, "-1": 8.42}, "formation_energy_with_fermi_level_in_mid_gap_eV": 2.13, "growth_for_these_energies": {"favours_the_defect": "most", "chemical_potentials_from_elements_at_0_K_eV": {"Cl": -2.56, "O": -4.58}, "in_equilibrium_with": ["solid Mg₃(BO₃)F₃ from the Materials Project", "solid Mg₅(BO₃)₃F from the Materials Project", "solid B₆O from the Materials Project", "solid MgCl₂ from the Materials Project", "solid MgO from the Materials Project"]}, "capture_of_a_carrier": {"charge_before": -1, "captures": "hole", "zero_phonon_line_eV": 4.53, "relaxation_energy_eV": 2.24, "mean_phonon_energy_meV": 99, "huang_rhys_factor": 22.7, "classical_barrier_to_nonradiative_capture_eV": 0.58, "emission_peak_if_radiative_eV": 2.28, "emission_width_at_300_K_eV": 1.13}}, "ground_state": {"method": "r²SCAN", "program": "our DFT code", "energy_above_hull_meV_per_atom": 4, "magnetic_order": "none"}, "notes_on_the_results": {"notes": ["Aligned by the mean electrostatic potential, HSE06's valence-band top lies 0.91 eV below r²SCAN's, and its conduction-band bottom 0.25 eV above r²SCAN's, whose gap is 5.38 eV with the supercell's settings. Unless it is said below, a deep level stays put while those edges move, so its depth changes by that edge's shift.", "The level (+1/−1) takes more than one electron at once (negative U), and there the charge 0 lies 0.25 eV higher.", "At a charge of +1, it has 1 B at 1.83 Å and 2 Mg at 2.34 Å, where O had 1 B at 1.35 Å and 2 Mg at 2.00 Å, and lies 0.4 Å off the site. At a charge of −1, it has 1 B at 2.14 Å and 3 Mg at 2.23 to 2.77 Å, where O had 1 B at 1.35 Å and 2 Mg at 2.00 Å, and lies 0.4 Å off the site, and one B atom has moved 0.8 Å away from the defect's site.", "These energies put the crystal 4 meV per atom above its competing phases of other formulas, which is within the functional's error, so it is taken as level with them, which narrows the chemical potentials' range or fixes them.", "At a charge of −1 the defect can capture a hole from the valence-band top, which frees 4.53 eV. The atoms then move, by 2.2 amu^½ Å in mass-weighted distance, and give 2.24 eV to phonons, so the emission peaks at 2.28 eV. Of that relaxation, 0.43 eV is the correction for the cell's size, mostly for the ions' polarisation beyond it. The motion and its forces are only those within the cell. By the forces that set off that motion, the phonons' mean energy is 99 meV, and so the Huang–Rhys factor is 23. That makes the band 1.11 eV wide at half its height in the cold, and 1.13 eV at 300 K. The two states' parabolas cross 0.58 eV up, which is the classical barrier to capture without light. Any error in HSE06's gap passes into these energies. This capture is at the level (0/−1), 4.53 eV above the valence-band top and 2.01 eV below the conduction-band bottom. That isn't among the levels above, since the state at a charge of 0 misses being stable by 0.25 eV where it comes nearest. In that state, with one unpaired electron and 44% of the atoms' spin on one B, it has 1 B at 1.95 Å and 3 Mg at 2.28 to 2.84 Å, where O had 1 B at 1.35 Å and 2 Mg at 2.00 Å, and lies 0.4 Å off the site. Stiff modes rule the phonons' mean energy, so the Huang–Rhys factor is a lower bound. The hole is taken from its band's edge, though by this method it first traps itself in this crystal, by 1.24 eV, which would lower the zero-phonon line by as much. In our tests in GaN, this method's emission peaks were 0.15 to 0.9 eV too low.", "Cl₂, F₂ and O₂ are taken as no richer than at 1000 K and 1 bar, and all else is at 0 K. With the Fermi level less than 1.14 eV above the valence-band top its energy is below zero, so it would form until it had pushed the Fermi level back. The supercell's shape and volume were held, and the strain around this Cl reaches its images, so the formation energies may be too high or too low.", "Only the nearest neighbours are listed, so longer bonds may be left out. HSE06 often makes so wide a gap too narrow, by a few tenths of an eV or, in the widest, by over 2 eV, so levels may lie further from one edge or both than is given, and one just inside the true gap may be missed. The edges' error also passes into the formation energies of charged states, and of those with a shallow or localised carrier."], "on_the_method": {"known_error": "Twenty donors' levels were 0.15 eV from measured ones on average, but the seven deeper than 0.1 eV were 0.4 off and the worst 1.4; formation energies were 0.5 eV off for Schottky and Frenkel pairs, nearly all in halides, and a like calculation of neutral oxygen vacancies was 0.8 eV off."}}, "run_times": {"this_property": ["Our DFT code, r²SCAN single point (28 atoms, 32 k-points): 9 s on 4 vCPUs (AMD EPYC).", "Our DFT code, HSE06 single point with band energies (28 atoms, 24 k-points, bands at 2 k-points): 66 s on 16 vCPUs (AMD EPYC).", "Our DFT code, r²SCAN single point with band energies (28 atoms, 108 k-points, bands at 4 k-points): 21 s on 4 vCPUs (AMD EPYC).", "Our DFT code, r²SCAN DFPT Γ-point phonons, permittivity and Born charges with their ground state (28 atoms, 32 k-points, further k-points of its own for the field's response): 67 s on 16 vCPUs (AMD EPYC).", "pydefect, finite-size charge corrections, 12 runs: 2 to 3 s each on 4 vCPUs (AMD EPYC), summing to 31 s.", "Its runs, timed or not, include those on the perfect crystal, and any on an element, but not those behind its hull of competing phases."]}}